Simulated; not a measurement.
{"formula": "GeSi7", "space_group": "P-43m", "property": "point defect", "of": {"defect": "Ge vacancy"}, "method": {"name": "HSE06 supercell at one k-point, with the atoms held where r²SCAN left them after a search in PBEsol, and corrected for its size", "program": "VASP 6.6.1, with our DFT code for the band gap and the permittivities, and pydefect 0.10.1 for the correction", "known_error": "This sort of defect wasn't checked systematically, but donors' levels deeper than 0.1 eV were 0.3 eV from measured ones on average, and anion vacancies' 0.5 eV."}, "caution": "Some of these results are doubtful; see the notes after them.", "structure": {"cell": {"a": 5.469}, "sites": [["Ge", "1a", 0, 0, 0], ["Si", "3c", 0, 0.5, 0.5], ["Si", "4e", 0.2525, 0.2525, 0.2525]], "relaxed_in": "r²SCAN", "starting_structure": "a calculated one from the Materials Project"}, "values": {"host_band_gap_eV": 0.97, "stable_charges": [1, 0, -1], "transition_levels": [{"charges": "+1/0", "above_valence_band_eV": 0.0, "below_conduction_band_eV": 0.96}, {"charges": "0/-1", "above_valence_band_eV": 0.82, "below_conduction_band_eV": 0.15}]}, "ground_state": {"method": "r²SCAN", "program": "our DFT code", "energy_above_hull_meV_per_atom": 4, "magnetic_order": "none"}, "notes_on_the_results": {"notes": ["Charges from +2 to −4 were calculated, in a supercell of 48 atoms whose images lie 9.5 Å apart. There, at one mean-value k-point, away from Γ, VASP relaxed 22 defect structures with PBEsol, and then, with r²SCAN, the best at each charge that the defect held. A relaxation stops, often at its first step in the second functional, once it is predicted to gain under 4 meV more in the first or 8 meV in the second, and that gain is counted. One that runs out of steps may have up to 50 meV left. The size correction (after Kumagai and Oba) uses a static permittivity of 12.0.", "VASP then ran HSE06 on five of the defect's structures and on the perfect cell, with the atoms held. Those are the states that were stable in r²SCAN or might become so, and the hybrid hasn't tested any other charge. The valence-band top is the perfect cell's highest level, moved by r²SCAN's step from its k-point to the true top, and the gap of 1.0 eV is HSE06's by our DFT code.", "As the Fermi level rises through the gap, the defect's charge goes from +1 to 0, then −1. (+1/0) lies 0.00 eV above the valence-band top and 0.96 eV below the conduction-band bottom. (0/−1) lies 0.82 eV above the valence-band top and 0.15 eV below the conduction-band bottom.", "Counting from the valence-band top, the study from r²SCAN's energies, in the same gap, has (+1/0) at 0.10 eV; (0/−1) at 0.75 eV.", "At a charge of 0, its 4 nearest Si (at first 2.39 Å away) move about 0.3 Å inwards. At a charge of −1, with one unpaired electron and 55% of the atoms' spin on two Si, its 4 nearest Si (at first 2.39 Å away) move about 0.3 Å inwards. At a charge of +1, with one unpaired electron and 59% of the atoms' spin on two Si, its 4 nearest Si (at first 2.39 Å away) move about 0.05 Å inwards.", "The level (+1/0) lies so near the valence-band top that the charge +1 may not be stable.", "The remaining notes are on the crystal's structure and ground state.", "At its size, the gap in r²SCAN is typically 20 to 40% too narrow, by our tests, and can be under half the real one."]}, "run_times": {"this_property": ["Our DFT code, r²SCAN single point (8 atoms, 54 k-points): 7 s on 4 vCPUs (Intel Xeon Platinum 8259CL).", "Our DFT code, HSE06 single point with band energies (8 atoms, 5×5×5 k-mesh, bands at 1 k-point): 12 s on 16 vCPUs (AMD EPYC).", "Our DFT code, r²SCAN single point with band energies (8 atoms, 108 k-points, bands at 4 k-points): 5 s on 4 vCPUs (AMD EPYC).", "Our DFT code, r²SCAN DFPT Γ-point phonons, permittivity and Born charges with their ground state (8 atoms, 256 k-points, further k-points of its own for the field's response): 77 s on 4 vCPUs (Intel Xeon 6975P-C).", "pydefect, finite-size charge corrections, 29 runs: 2 s each on 4 vCPUs, summing to 58 s.", "Its runs, timed or not, include those on the perfect crystal, and the semilocal search for the defect's structures."]}}